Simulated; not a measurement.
{"formula": "SrCaP2", "space_group": "P-62m", "property": "point defect", "of": {"defect": "Sr vacancy"}, "method": {"name": "r²SCAN+rVV10 supercell at one k-point, searched from several starting structures in PBEsol, corrected for its size, and set against HSE06's band edges", "program": "VASP 6.6.1, with our DFT code for the band edges and the permittivity, and pydefect 0.10.1 for the correction"}, "notes": ["Charges from +2 to −2 were calculated, in a supercell of 48 atoms whose images lie 9.8 Å apart. There, at one mean-value k-point, away from Γ, VASP relaxed eleven defect structures with PBEsol, and then, with r²SCAN+rVV10, the best at each charge that the defect held. A relaxation stops, often at its first step in the second functional, once it is predicted to gain under 4 meV more in the first or 8 meV in the second, and that gain is counted. One that runs out of steps may have up to 50 meV left. The size correction (after Kumagai and Oba) uses a static permittivity of 9.7 to 14.4 by axis.", "Each charge's spin was chosen at a k-point that splits degenerate levels, and in PBEsol unless another came close there, so a higher one may be the true one."], "caution": "Some of these results are doubtful; see the notes after them.", "structure": {"cell": {"a": 7.794, "c": 5.924}, "sites": [["Sr", "3f", 0.3618, 0, 0], ["Ca", "3g", 0.6927, 0, 0.5], ["P", "2e", 0, 0, 0.194], ["P", "4h", "1/3", "2/3", 0.3093]], "relaxed_in": "r²SCAN+rVV10", "starting_structure": "a calculated one, made by putting other elements into a structure from the Materials Project or the Crystallography Open Database and relaxing it with the learned potential PET-OMat"}, "values": {"host_band_gap_eV": 1.14, "stable_charges": null, "transition_levels": [{"charges": "-1/-2", "above_valence_band_eV": null, "below_conduction_band_eV": null}], "formation_energy_with_fermi_level_at_valence_band_top_eV": {"-1": null, "-2": 3.36}, "formation_energy_with_fermi_level_in_mid_gap_eV": 2.23, "growth_for_these_energies": {"favours_the_defect": "most", "chemical_potentials_from_elements_at_0_K_eV": {"Sr": -2.01}, "in_equilibrium_with": ["solid CaP from the Materials Project", "solid Sr₃P₄ from the Materials Project"]}, "opposite_growth": {"chemical_potentials_from_elements_at_0_K_eV": {"Sr": -1.74}, "in_equilibrium_with": ["solid SrP from the Materials Project", "solid Sr₂Ca₃P₄ (structure by analogy)"], "adds_to_formation_energy_eV": 0.28}}, "ground_state": {"method": "r²SCAN+rVV10", "program": "our DFT code", "energy_above_hull_meV_per_atom": 0, "magnetic_order": "none"}, "notes_on_the_results": {"notes": ["Aligned by the mean electrostatic potential, HSE06's valence-band top lies 0.24 eV below r²SCAN+rVV10's, and its conduction-band bottom 0.19 eV above r²SCAN+rVV10's, whose gap is 0.71 eV with the supercell's settings. Unless it is said below, a deep level stays put while those edges move, so its depth changes by that edge's shift.", "The level (−1/−2) isn't settled: at a charge of −1, its hole might trap itself in so polar a crystal, and no distortion that would trap it was calculated. At a charge of 0 the hole has a wide orbital made of the band's own states, so that hole's energy is counted from the valence-band top, and moves with it from r²SCAN to HSE06.", "At a charge of 0, with two unpaired electrons, its 6 nearest P (at first 3.04 to 3.10 Å away) move about 0.05 Å outwards. At a charge of −2, its 6 nearest P (at first 3.04 to 3.10 Å away) move about 0.1 Å outwards.", "These further numbers aren't settled. A state at a charge of −1 isn't counted, since a carrier might trap itself more deeply. If it is counted, then by r²SCAN+rVV10's own states, at +2, +1, 0, −1 and −2, (0/−1) lies 0.07 eV above the valence-band top, and (−1/−2) lies 0.50 eV below the conduction-band bottom. A carrier in a wide orbital is counted from its band edge there, and moves with it from r²SCAN to HSE06. The energy of so spread a hole depends on the cell. At its one k-point, the perfect crystal's highest filled level lies 0.28 eV below the valence-band top. The formation energy in mid-gap is then 2.16 eV, under the conditions of growth that favour the defect most.", "A separate search, for the crystal's doping limits, found this defect lower, with a formation energy at the valence-band top of 2.74 eV at a charge of −1. So which charges are stable isn't settled, nor is any level or energy that this undercuts. Two or more of the vacancy's holes can bond the anions around it in many ways, and the search began from few of those. In our tests on cations' vacancies a wider one lowered some states by over 1 eV, and changed the stable charges of 25 of 38, mostly by adding a positive one low in the gap. So at the charges that hold that many holes the energy may be too high, and a stable charge or a level may be missing or wrong. Whether a charge more positive than −1 is stable isn't known, since that turns on an energy that this method can't give.", "These numbers aren't settled, and are only for information. The charges that came out stable are 0 and −2. With the Fermi level at the valence-band top, the formation energy came out at 3.49 eV at a charge of +2, 3.08 eV at +1, 2.66 eV at 0 and 3.11 eV or less at −1. A bound isn't a run's energy, but that of the next charge with a weakly bound carrier added. Counted from the valence-band top, the runs put the level (0/−2) at 0.35 eV.", "The remaining notes are on the crystal's structure and ground state.", "At its size, the gap in r²SCAN+rVV10 is typically 20 to 40% too narrow, by our tests, and can be under half the real one."], "on_the_method": {"known_error": "This sort of defect wasn't checked systematically, but donors' levels deeper than 0.1 eV were 0.4 eV from measured ones on average, and anion vacancies' 0.6 eV; formation energies were 0.5 eV off for Schottky and Frenkel pairs, nearly all in halides, and a like calculation of neutral oxygen vacancies was 0.8 eV off."}}, "run_times": {"this_property": ["Our DFT code, r²SCAN single point, 2 runs (12 atoms): 8 s (36 k-points) and 18 s (175 k-points) on 4 vCPUs (AMD EPYC).", "Our DFT code, r²SCAN single point with band energies (12 atoms, 96 k-points, bands at 65 k-points): 12 s on 16 vCPUs (AMD EPYC).", "Our DFT code, r²SCAN single point with band energies, 2 runs (12 atoms, 96 k-points): 12 s (bands at 6 k-points) and 19 s (bands at 22 k-points) on 4 vCPUs (AMD EPYC).", "Our DFT code, HSE06 single point with band energies (12 atoms, 80 k-points, bands at 6 k-points): 1.9 min on 16 vCPUs (Intel Xeon).", "Our DFT code, r²SCAN single point with band energies (12 atoms, 80 k-points, bands at 4 k-points): 12 s on 4 vCPUs (Intel Xeon).", "Our DFT code, r²SCAN DFPT Γ-point phonons, permittivity and Born charges with their ground state (12 atoms, 96 k-points, further k-points of its own for the field's response): 1.7 min on 16 vCPUs (Intel Xeon).", "pydefect, finite-size charge corrections, 12 runs: 2 to 3 s each on 4 vCPUs, summing to 26 s.", "Its runs, timed or not, include those on the perfect crystal, and any on an element, but not those behind its hull of competing phases."]}}